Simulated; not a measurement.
{"formula": "Ta6MoFe5", "space_group": "Cmmm", "property": "magnetocrystalline anisotropy and orbital moments", "method": {"name": "r²SCAN with spin–orbit coupling, in the projected form, by second variation, summed by tetrahedra", "program": "dft", "known_error": "On 20 ferromagnetic metals in our tests, given their measured structures and orders, it had the measured easy direction for 16 and the anisotropy constant within a factor of two for 10, but another order can reverse its sign. r²SCAN has no unique form for spins that can tilt. On 60 random magnets with small cells, in the DFT code but with smearing, older PAW data and coarser k-meshes, the spin–orbit part in its multicollinear form, which we trust less, differed from the projected form's by a median of 21%, and had the other sign for 6. In the projected form, second variation came within 10% of self-consistent runs for 56 of the 58 of those that had both."}, "notes": ["In the calculated order, spins are opposed in all of the Fe2–Fe3 pairs at 3.06 Å and in none of the Fe2–Fe2 pairs at 3.07 Å. An element's sites are numbered as they come in the structure. The real crystal's pattern can be another.", "With so heavy an element, second variation can be a third off a self-consistent result.", "The anisotropy is for 0 K, and includes the dipolar energy. We haven't tested the orbital moments against measurements.", "The remaining notes are on the crystal's structure and ground state.", "r²SCAN puts the magnetic metals Cr, Fe and Co too low in energy beside many of their compounds, so one that has been made can seem unstable, most of all where that element is among its competing phases.", "r²SCAN can give a metal moments that are too large, or that the real one lacks, and can choose the wrong order."], "caution": "The crystal's structure or ground state is in some doubt; see the notes after the results.", "values": {"anisotropy_constant_MJ_per_m3": 7.97, "anisotropy_energy_meV_per_magnetic_atom": 1.8, "easy_axis": "c", "hard_axis": "a", "direction_is_clear_of_the_k_point_error": true, "orbital_moments_μB": {"spins along c": {"Ta1": 0.011, "Ta2": 0.01, "Mo": -0.014, "Fe1": 0.048, "Fe2": 0.046, "Fe3": 0.048}, "spins along b": {"Ta1": -0.006, "Ta2": 0.0, "Mo": -0.011, "Fe1": 0.043, "Fe2": 0.043, "Fe3": 0.039}}}, "structure": {"cell": {"a": 4.392, "b": 13.154, "c": 6.121}, "sites": [["Ta", "4k", 0, 0, 0.255], ["Ta", "8n", 0, 0.3318, 0.2522], ["Mo", "2b", 0.5, 0, 0], ["Fe", "2c", 0.5, 0, 0.5], ["Fe", "4i", 0, 0.1685, 0], ["Fe", "4j", 0, 0.1676, 0.5]], "relaxed_in": "r²SCAN", "starting_structure": "a calculated one from the Alexandria database"}, "ground_state": {"method": "r²SCAN", "program": "dft", "energy_above_hull_meV_per_atom": 61, "magnetic_order": "ferrimagnetic", "kind_of_order_is_decided_in_this_method": false}, "notes_on_the_results": {"notes": ["Spin–orbit coupling is added to the collinear state by second variation. In r²SCAN the spin moments within atomic spheres are Ta1 −0.07, Ta2 −0.04, Mo −0.07, Fe1 1.57, Fe2 −1.68, Fe3 1.60 μB.", "The easiest direction is c. Spins along b cost 1.76 meV per magnetic atom more, and along a, the hardest, 1.94. The barrier between the first two is K = 7.97 MJ/m³, to within about 0.21 from the k-points and how they are summed.", "In meV per magnetic atom, the energy along b less that along c is made of +1.69 from spin–orbit coupling in second variation with smearing, +0.09 from removing the smearing and −0.02 from the dipolar fields between the atoms (without a sample's shape). Half the change in each element's spin–orbit energy is Ta +1.72, Mo −0.02, Fe −0.15. That splits what two elements cause together equally between them, and would add up to the first part if second order were exact.", "Orbital moments are means over a site's atoms, projected on orthogonalised (Löwdin) atomic orbitals, in second variation, and positive where parallel to the atom's spin.", "The dipolar part is summed over the spin density of the run without spin–orbit coupling. It leaves out each atom's field on itself, taking an atom to be all the points that lie nearest to it.", "In its projected form, r²SCAN sees the spin density only along the direction that is being tested, so a tilt of the spins away from that direction has no exchange field.", "The finest k-mesh has 2,400 points. The directions' energies are summed on it by tetrahedra, which have no smearing but converge more slowly with the k-mesh. The density, the spin and orbital moments and the elements' shares have a Gaussian smearing of 0.1 eV. The PAW data and the cutoff, of 561 eV, are the defaults of the DFT code.", "The remaining notes are on the crystal's structure and ground state.", "The magnetic order is undecided, since the lowest states are too close to rank with confidence."]}, "run_times": {"this_property": ["r²SCAN single point (12 atoms, 300 k-points, spin-polarised): 35 s on 8 vCPUs (Intel Xeon).", "NumPy and SciPy, dipolar sum over the spin density: 4 s on 8 vCPUs (Intel Xeon).", "r²SCAN single point with force-theorem magnetic anisotropy, continued from the converged state (12 atoms, 300 k-points, 2,400-point k-mesh for the non-self-consistent bands, spin-polarised): 5.7 min on 8 vCPUs (Intel Xeon).", "Together these used 51 vCPU-minutes."]}}